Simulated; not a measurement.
{"formula": "Cd3Ga2Cl8", "space_group": "C2/m", "property": "refractive index and optical absorption", "method": {"name": "r²SCAN+rVV10 by independent particles, moved to HSE06's gap, without excitons, local fields, phonons or spin–orbit coupling", "program": "dft", "known_error": "In our tests on 54 crystals with direct gaps over 1.2 eV, it missed the refractive index measured below the gap by 3% on average, while Abbe numbers were about a quarter too high, and absorption near the edge was often only half the measured."}, "notes": ["Local fields would lower the index and the absorption most for light polarised perpendicular to its layers. In our tests on four layered semiconductors, that index less the one within the layers was 0.2 to 0.6 too high, so a large birefringence may be half the real one, and a small one many times too small or of the wrong sign.", "The onsets share the error of HSE06's gap. In our tests on 31 oxides and halides of Zn, Cd, Ga, In, Ge, Sn or Sb, HSE06's gap was nearly always narrower than the measured one, by 0.55 eV on average.", "Coordinates of k are in the reciprocal axes of the conventional cell.", "The remaining notes are on the crystal's structure and ground state.", "The gap of a halide in r²SCAN+rVV10 is typically 25 to 35% too narrow, by our tests."], "structure": {"cell": {"a": 13.896, "b": 7.727, "c": 6.608, "beta": 90.26}, "sites": [["Cd", "2a", 0, 0, 0], ["Cd", "4h", 0, 0.2555, 0.5], ["Ga", "4i", 0.2863, 0, 0.9911], ["Cl", "4i", 0.1044, 0, 0.3367], ["Cl", "4i", 0.3885, 0, 0.641], ["Cl", "8j", 0.1048, 0.24, 0.8289]], "relaxed_in": "r²SCAN+rVV10", "starting_structure": "a calculated one from the Alexandria database"}, "values": {"refractive_index_at_long_wavelengths": 1.92, "electronic_permittivity": 3.67, "refractive_index_at_589_nm": 1.98, "refractive_index_at_589_nm_by_polarisation": {"at 10° from c": 1.97, "along b": 1.98, "nearly perpendicular to the bc plane": 1.98}, "birefringence_at_long_wavelengths": 0.013, "birefringence_at_589_nm": 0.017, "abbe_number": 21, "onset_of_direct_absorption_at_1_per_μm_eV": 4.06, "onset_above_band_gap_eV": 0.49, "onset_of_direct_absorption_at_10_per_μm_eV": 4.23, "direct_absorption_at_589_nm_per_μm": 0, "efficiency_of_an_ideal_solar_cell_0.5_μm_thick_by_direct_absorption_percent": 0.0}, "ground_state": {"method": "r²SCAN+rVV10", "program": "dft", "energy_above_hull_meV_per_atom": 86, "magnetic_order": "none"}, "notes_on_the_results": {"notes": ["Every transition is moved up by 0.62 eV, which makes the least direct gap 3.85 eV, as in HSE06. The band gap in HSE06 is 3.57 eV, and without phonons nothing is absorbed between the two.", "The transition across r²SCAN+rVV10's least direct gap, at the zone-boundary point k = (0, 0, 0.5), is forbidden or nearly so: its Kane energy 2|p|²/m is under 0.01 eV. The first transition at that point whose mean Kane energy is 1 eV or more lies 0.58 eV higher.", "Some polarisation reaches 1 per μm at 4.05 eV, and at 4.27 eV all of them do, a spread of 0.22 eV. The first polarisation lies at 9° from a and the last at 20° from c, 80° apart.", "Up to 11 eV, the mean ε₂, smoothed by 0.1 eV, has peaks of 2.3 at 4.8 eV, 5.1 at 6.3 eV and 4.8 at 7.6 eV."]}, "run_times": {"this_property": ["HSE06 single point with band energies (13 atoms, 30 k-points, bands at 6 k-points): 26 s on 16 vCPUs (Intel Xeon).", "r²SCAN+rVV10 single point with independent-particle optics (13 atoms, 48 k-points, 24-point k-mesh for the optics, 135 bands, k·p interpolation between the k-points): 87 s on 4 vCPUs (Intel Xeon).", "r²SCAN+rVV10 single point with independent-particle optics (13 atoms, 48 k-points, 1 k-point for the optics, 28 empty bands): 95 s on 4 vCPUs (Intel Xeon).", "Together these used 19 vCPU-minutes."]}}